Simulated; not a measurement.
{"formula": "Ba2ZnAsP", "space_group": "Pmmn", "property": "band gap", "method": {"name": "HSE06, without phonons or spin–orbit coupling, but for the values that name the coupling", "program": "dft"}, "notes": ["Coordinates of k are in the reciprocal axes of the conventional cell."], "structure": {"origin_choice": 2, "cell": {"a": 4.303, "b": 8.47, "c": 8.092}, "sites": [["Ba", "4e", 0.25, 0.0188, 0.2283], ["Zn", "2a", 0.25, 0.25, 0.5916], ["As", "2a", 0.25, 0.25, 0.8921], ["P", "2b", 0.25, 0.75, 0.5544]], "relaxed_in": "r²SCAN+rVV10", "starting_structure": "a calculated one from the Alexandria database"}, "values": {"band_gap_eV": 0.63, "gap_type": "indirect", "valence_top_at": "zone-boundary point k = (0, 0, 0.5)", "conduction_bottom_at": "zone-boundary point k = (0.5, 0.5, 0.5)", "least_direct_gap_eV": 0.7, "least_direct_gap_at": "Γ", "band_gap_with_spin_orbit_eV": 0.63}, "ground_state": {"method": "r²SCAN+rVV10", "program": "dft", "energy_above_hull_meV_per_atom": 33, "band_gap_eV": 0.29, "magnetic_order": "none"}, "notes_on_the_results": {"notes": ["Spin–orbit coupling doesn't change the gap in r²SCAN on this structure, and so is taken not to change HSE06's."], "on_the_method": {"known_error": "In our tests on 27 semiconductors to which it gave under 1 eV, HSE06 missed the measured gap by 0.2 eV on average."}}, "run_times": {"this_property": ["HSE06 single point with band energies, 2 runs (10 atoms, 72 k-points): 32 s (bands at 5 k-points) and 39 s (bands at 4 k-points) on 16 vCPUs (AMD EPYC).", "r²SCAN single point, 2 runs (10 atoms): 10 s (32 k-points) and 16 s (144 k-points) on 4 vCPUs (AMD EPYC).", "r²SCAN single point with band energies (10 atoms, 72 k-points, bands at 111 k-points): 16 s on 16 vCPUs (AMD EPYC).", "r²SCAN single point with band energies (10 atoms, 72 k-points, bands at 26 k-points): 16 s on 4 vCPUs (AMD EPYC).", "r²SCAN+SOC single point with band energies (10 atoms, 60 k-points, with a search for the band edges over many further k-points): 21 s on 16 vCPUs (AMD EPYC).", "Together these used 32 vCPU-minutes.", "Of these, the runs added for a study of the band edges with spin–orbit coupling (methods run: r²SCAN, r²SCAN+SOC) used 13 vCPU-minutes.", "A calculation may also rest on runs that weren't added for it."]}}